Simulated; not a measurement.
{"title": "the first reaction of F₂ near the Si–Ge back bond of (*Ge)₂SiF₂, on Si(100)-(2×1), with one F on each dimer atom (after 1 F₂)", "sort": "an etchant's first reaction at a bond", "process": "chemical etching, by neutral molecules or atoms in a vacuum, with no ions, light or solvent", "equation": "the surface + F₂(g) → F (on a further Si46 and a further Si51) + F (on the site's own Si49), with the surface's Si46–Si51 parted", "notation": "A star marks an atom that is bound to the rest of the solid, a dot a dangling bond, and (g) one molecule or atom in the gas.", "surface": "Si(100)-(2×1), with one F on each dimer atom. Ge took the place of three of the Si atoms that bind the reacting atom to the solid. The surface had already been through (*Ge)₂(*GeF)SiF + F₂(g) → (*Ge)₂SiF₂ + *GeF₂. Each earlier step gave the lowest such product that a search found, whatever its barrier.", "molecules": ["F₂, fluorine"], "method": {"slab": "The slab was cut from the bulk crystal, with 7 atomic layers and an H-capped back. The lowest 2 layers and their H are held. For this record DFT relaxed all but the 32 held atoms of the slab's 82 (Ge₃Si₅₃H₁₆F₁₀), in a periodic cell of 10.87 by 10.87 Å at 90° (1.18 nm²) that is 25 Å high.", "dft": "Plane-wave PAW DFT, with a cutoff of 570 eV (around which the plane waves fade out), a 2×2 mesh of k-points shifted from Γ by 0.5 and 0.5 of a step, Gaussian smearing of 0.01 eV and a dipole correction. Each gas is one molecule in a box, at the same cutoff. Structures were converged on r²SCAN+rVV10's own forces, to 0.03 eV/Å unless a doubt says otherwise, by our optimiser, in which a learned potential only chooses the next point. Each energy is then a single point with a search for lower electronic states, magnetic ones included. The values in HSE06-D3(BJ), rev-vdW-DF2 and RPBE are such single points on r²SCAN+rVV10's structures, and not those methods' own minima or saddles. RPBE has no dispersion term, so can put a state that dispersion binds, as it does a large adsorbed molecule, far too high.", "search": "Paths were searched with the potential PET-MAD (PET-MAD-S 1.6, learned from r²SCAN without spin), with D3(BJ) added. From 5 choices of reacting atoms it relaxed 80 poses with the bonds half made, tried to climb from 16 of them to saddles, and drove the bonds from 10 other starts, and found 10 paths, repeats included. The choices were of these sorts: end on; side on. 2 of the lowest paths were then tried in DFT. The record gives one that runs downhill from the gas if there is one, and otherwise the lowest, preferring those without side reactions. Each saddle has a negative curvature in DFT, and was followed down on both sides. A lower path, or another reaction altogether, may exist. Any barrier between the gas and the path's start wasn't searched for in DFT. Beside those counts, a second search from 40 new starts, with another learned potential, offered DFT no further path. Paths that begin after some other reaction were refused.", "zero_point_terms": "They are harmonic, from the vibrations of 9 atoms at and around the reacting bonds, with all the others held.", "warnings": "The optimiser's points go through the program's interface for dynamics, which can warn of a trajectory's energy whenever the search jumps to an unrelated structure. A real change of electronic state at a given structure shows against its single point, and is then listed as a doubt."}, "known_errors": ["Where 17 saddles from the same search were set against experiments, mostly for small molecules on silicon and metals, r²SCAN+rVV10's energy from the gas was off by 0.38 eV on average (70% of their mean size), and too low in 16. Against seven measured activation energies of eliminations from silanes, halodisilanes and germanes in the gas, r²SCAN+rVV10 with zero-point terms was off by 0.18 eV on average (8%), and missed our mark on the changes between like reactions (0.28 eV off, or about 100% of their mean size). On those molecules ωB97M-V (7%) and CCSD(T) (5%) met our marks. The highest step of one atom's removal didn't predict the measured activation energies of eight whole etches of Si and SiO₂, and missed our mark. Three of those, all by halogens or their atoms, had a stage for which no path to a stable product was found, and the other five were off by 0.8 eV on average (about 80%).", "In a random 44 steps with a whole barrier, a harder search from another seed moved that by a mean 0.04 eV (3%), and lowered no highest saddle by over 0.05 eV, but in two it found only a barrier 0.3 or 0.5 eV (5 or 48%) higher. Of eight with a partial or stray path, it lowered one by 1.05 eV (75% of those barriers' mean). Of 11 with no barrier, it gave a saddle in one. ", "Energies are electronic ones, extrapolated to no smearing, with no zero-point, thermal or entropy terms and no spin–orbit coupling. They hold for this slab and coverage, and the slab's size wasn't varied for this case.", "A surface that earlier steps prepared may not be in its lowest form. ", "Only this bond was searched, so the etchant may react more easily at another. "], "doubts": ["Some of these results are doubtful; see the notes after them."], "reacting_bonds": {"mechanism_searched": "A search for the cleavage of just this bond found no path from the whole etchant and surface. So this one asked only for one F–F bond's parting beside it, and the equation tells what followed.", "how_the_search_began": "end on", "bonds_to_break": ["F83–F84"], "pairs_that_the_search_drew_together": ["Si49–F83"]}, "outcome": "One saddle was found on the path.", "values": [{"quantity": "barrier", "definition": "The energy of the saddle less that of the path's start.", "eV": {"r²SCAN+rVV10": 0.05, "HSE06-D3(BJ)": 0.11, "rev-vdW-DF2": 0.06, "RPBE": 0.17}, "agreement": "The slab's 3 methods with dispersion span 0.06 eV.", "zero_point_term_to_add_eV": {"r²SCAN+rVV10": -0.01}}, {"quantity": "saddle's energy from the gas", "definition": "The energy of the saddle less that of the reactants apart. It's negative where the saddle lies below the gas's level.", "eV": {"r²SCAN+rVV10": -0.13, "HSE06-D3(BJ)": 0.07, "rev-vdW-DF2": -0.04, "RPBE": 0.33}, "agreement": "The slab's 3 methods with dispersion disagree on the sign, and span 0.20 eV, or 154% of r²SCAN+rVV10's value. RPBE, without dispersion, has the opposite sign to r²SCAN+rVV10.", "zero_point_term_to_add_eV": {"r²SCAN+rVV10": 0.01}}, {"quantity": "reverse barrier", "definition": "The energy of the saddle less that of the path's end.", "eV": {"r²SCAN+rVV10": 6.07, "HSE06-D3(BJ)": 5.88, "rev-vdW-DF2": 5.86, "RPBE": 5.52}, "agreement": "The slab's 3 methods with dispersion span 0.21 eV, or 3% of r²SCAN+rVV10's value.", "zero_point_term_to_add_eV": {"r²SCAN+rVV10": -0.04}}, {"quantity": "largest rise", "definition": "Each method's own largest rise from one state to a later one, between the reactants and the products, among the states that it calculated. In r²SCAN+rVV10 it's from the path's start to the saddle.", "eV": {"r²SCAN+rVV10": 0.05, "HSE06-D3(BJ)": 0.11, "rev-vdW-DF2": 0.06, "RPBE": 0.33}, "agreement": "The slab's 3 methods with dispersion span 0.06 eV.", "zero_point_term_to_add_eV": {"r²SCAN+rVV10": -0.01}}, {"quantity": "adsorption energy", "definition": "The energy of the path's start less that of the reactants apart. It's negative where the gas binds, before it reacts. Only places near the reacting sites were searched.", "eV": {"r²SCAN+rVV10": -0.18, "HSE06-D3(BJ)": -0.04, "rev-vdW-DF2": -0.1, "RPBE": 0.16}, "agreement": "The slab's 3 methods with dispersion agree on the sign, and span 0.14 eV, or 78% of r²SCAN+rVV10's value. RPBE, without dispersion, has the opposite sign to r²SCAN+rVV10.", "zero_point_term_to_add_eV": {"r²SCAN+rVV10": 0.02}}, {"quantity": "reaction energy", "definition": "The energy of the path's end less that of the reactants apart. It's negative where the step releases energy. The product is the minimum in which this path ends, and may not be the lowest.", "eV": {"r²SCAN+rVV10": -6.21, "HSE06-D3(BJ)": -5.81, "rev-vdW-DF2": -5.9, "RPBE": -5.19}, "agreement": "The slab's 3 methods with dispersion agree on the sign, and span 0.40 eV, or 6% of r²SCAN+rVV10's value. RPBE, without dispersion, has the same sign as r²SCAN+rVV10.", "zero_point_term_to_add_eV": {"r²SCAN+rVV10": 0.06}}], "rate_constants": {"about": "log₁₀ of rates in s⁻¹ over one saddle at one site, by harmonic transition-state theory. Each takes its method's energies, and r²SCAN+rVV10's quantum vibrations of the atoms that the zero-point terms cover, with those under 50 cm⁻¹ raised to that. The spread is that of the methods with dispersion. It isn't the whole error, since tunnelling, other paths, anharmonic motion and the other atoms' entropy are left out. None is given where a barrier is too low for the theory, or from a molecule that the method binds by under 3kT. They haven't been checked against measurements, and aren't rates of growth or etching.", "tables": [{"of": "From the gas over the saddle. It's for a free site and an ideal gas at 1 Torr, and holds while adsorbed molecules mostly desorb again. None is given where they would mostly fill the site.", "rates": [{"celsius": 25, "log10_per_second": {"r²SCAN+rVV10": 4.7, "HSE06-D3(BJ)": 1.3, "rev-vdW-DF2": 3.1, "RPBE": -3.2}, "spread_in_decades": 3.4}, {"celsius": 250, "log10_per_second": {"r²SCAN+rVV10": 4.0, "HSE06-D3(BJ)": 2.1, "rev-vdW-DF2": 3.1, "RPBE": -0.4}, "spread_in_decades": 1.9}, {"celsius": 600, "log10_per_second": {"r²SCAN+rVV10": 3.8, "HSE06-D3(BJ)": 2.7, "rev-vdW-DF2": 3.3, "RPBE": 1.1}, "spread_in_decades": 1.1}]}, {"of": "From the path's start over the saddle. The molecule can desorb instead, so this doesn't rank gases by how readily they react.", "rates": [{"celsius": 25, "log10_per_second": {"r²SCAN+rVV10": 11.5, "HSE06-D3(BJ)": null, "rev-vdW-DF2": null, "RPBE": null}}, {"celsius": 250, "log10_per_second": {"r²SCAN+rVV10": 11.8, "HSE06-D3(BJ)": null, "rev-vdW-DF2": null, "RPBE": null}}]}, {"of": "Backwards from the path's end over the saddle.", "rates": [{"celsius": 25, "log10_per_second": {"r²SCAN+rVV10": -88.5, "HSE06-D3(BJ)": -85.2, "rev-vdW-DF2": -84.9, "RPBE": -79.1}, "spread_in_decades": 3.6}, {"celsius": 250, "log10_per_second": {"r²SCAN+rVV10": -44.4, "HSE06-D3(BJ)": -42.5, "rev-vdW-DF2": -42.4, "RPBE": -39.0}, "spread_in_decades": 2.0}, {"celsius": 600, "log10_per_second": {"r²SCAN+rVV10": -21.0, "HSE06-D3(BJ)": -19.8, "rev-vdW-DF2": -19.7, "RPBE": -17.7}, "spread_in_decades": 1.3}]}]}, "notes": ["In the potential, 10 of the 10 paths that were found reached the product with no saddle."], "states": {"about": "All of these are r²SCAN+rVV10's, unless a key names another method. An atom's number is its place in the cell, and a bonded neighbour is any atom within about 1.3 times the sum of the covalent radii, which at a saddle can be a mere contact. Energies count from the surface before the step, with any arriving gas far away. An imaginary wavenumber is from DFT's curvature along a direction that the optimiser's model gave, so its size is a lower limit. Bader's charges are left out where their basins were doubtful, and on a slab with covalent bonds between like atoms, where their signs can mislead. Löwdin's are on another scale, and are too positive by the electrons that their orbitals miss, as their mean shows. A slab's gap and edges are those of the whole thin slab at its k-points, surface states and underside included, so they aren't the material's own. Those points omit Γ, so they can overstate even the slab's gap, and serve only to compare states. Where a molecule has no bound empty level, its LUMO is a state of its box. The dipole is the whole cell's, and is positive where its positive end is on top.", "in_order": [{"state": "the surface before the step", "is": "a minimum", "bonded_neighbours_Å": {"Si49": "F81 1.58, F73 1.60, Ge48 2.37, Ge41 2.37"}, "loewdin_charges_e": {"Si49": 1.3, "mean of all atoms": 0.04}, "gap_eV": {"r²SCAN+rVV10": 1.44, "HSE06-D3(BJ)": 1.89}, "band_edges_from_the_vacuum_eV": {"r²SCAN+rVV10": {"highest_filled": -6.83, "lowest_empty": -5.39}, "HSE06-D3(BJ)": {"highest_filled": -7.21, "lowest_empty": -5.32}}, "dipole_e_Å": -1.12}, {"state": "the arriving gas", "is": "a molecule of F₂", "lengths_Å": {"F83–F84": 1.4}, "bonded_neighbours_Å": {"F83": "F84 1.40", "F84": "F83 1.40"}, "loewdin_charges_e": {"F83": 0.02, "F84": 0.02, "mean of all atoms": 0.02}, "homo_lumo_gap_eV": {"r²SCAN+rVV10": 4.73, "HSE06-D3(BJ)": 7.19}}, {"state": "the path's start", "is": "a minimum", "energy_eV": -0.18, "lengths_Å": {"F83–F84": 1.4, "Si49–F83": 3.22}, "bonded_neighbours_Å": {"Si49": "F81 1.58, F73 1.60, Ge48 2.36, Ge41 2.37", "F83": "F84 1.40", "F84": "F83 1.40"}, "loewdin_charges_e": {"Si49": 1.29, "F83": 0.02, "F84": 0.02, "mean of all atoms": 0.04}, "gap_eV": {"r²SCAN+rVV10": 1.16, "HSE06-D3(BJ)": 1.89}, "dipole_e_Å": -1.1}, {"state": "the saddle", "is": "a saddle", "energy_eV": -0.13, "lengths_Å": {"F83–F84": 1.41, "Si49–F83": 3.23}, "imaginary_wavenumber_per_cm": 57, "bonded_neighbours_Å": {"Si49": "F81 1.58, F73 1.60, Ge48 2.36, Ge41 2.38", "F83": "F84 1.41", "F84": "F83 1.41"}, "loewdin_charges_e": {"Si49": 1.29, "F83": 0.03, "F84": 0.0, "mean of all atoms": 0.04}, "gap_eV": {"r²SCAN+rVV10": 0.62, "HSE06-D3(BJ)": 1.82}, "dipole_e_Å": -1.09}, {"state": "the path's end", "is": "a minimum", "energy_eV": -6.21, "lengths_Å": {"F83–F84": 4.57, "Si49–F83": 1.6}, "bonded_neighbours_Å": {"Si49": "F83 1.60, F81 1.61, F73 1.61, Ge41 2.52, Ge48 2.56", "F83": "Si49 1.60", "F84": "Si51 1.75, Si46 1.86"}, "loewdin_charges_e": {"Si49": 1.58, "F83": -0.47, "F84": -0.39, "mean of all atoms": 0.04}, "gap_eV": {"r²SCAN+rVV10": 0.93, "HSE06-D3(BJ)": 1.33}, "dipole_e_Å": -1.23, "other_bonds_since_the_reactants": "Si46–F84 and Si51–F84 formed, and Si46–Si51 parted"}]}, "structures": {"about": "Positions in Å of the reacting groups and the atoms that hold them, with the vacuum along +z. The minima and saddles are r²SCAN+rVV10's. The slab is periodic in its plane, so two bonded atoms may be printed a cell apart.", "the path's start": "Ge41 4.14 6.79 13.79; Si46 1.30 9.56 13.74; Ge48 1.35 4.00 13.73; Si49 2.58 5.53 15.05; Si51 2.18 11.35 14.97; F73 1.47 6.58 15.54; F81 3.17 4.86 16.35; F83 3.16 7.34 17.65; F84 2.91 8.64 17.20", "the saddle": "Ge41 4.13 6.79 13.81; Si46 1.31 9.56 13.77; Ge48 1.35 3.99 13.70; Si49 2.55 5.51 15.04; Si51 2.17 11.39 14.98; F73 1.40 6.51 15.51; F81 3.14 4.87 16.36; F83 3.07 7.62 17.43; F84 2.87 8.57 16.41", "the path's end": "Ge41 4.08 6.64 13.90; Si46 1.13 9.31 13.61; Ge48 1.48 4.16 13.85; Si49 2.59 5.59 15.64; Si51 2.34 11.85 15.24; F73 1.44 6.72 15.55; F81 1.99 4.48 16.63; F83 3.63 6.22 16.69; F84 2.00 10.15 15.02"}, "notes_on_the_results": {"doubts": ["By the path's end, Si46–Si51 parted too. The search didn't ask for that, and the energies include it.", "At the saddle none of the step's own bonds is clearly forming or breaking: each is either well beyond a bond's length or little changed by the unstable mode, in which F84 moves most. So it's either a very loose saddle or that of another motion on the way, such as a group's turning. Values that rest on it are this path's, and a better path may lie lower."]}, "run_times": ["r²SCAN+rVV10 relaxation, with the learned potential PET-MAD choosing the steps, 11 runs (80 to 84 atoms): 29 to 159 s each on 16 vCPUs (AMD EPYC, Intel Xeon).", "r²SCAN+rVV10 single point, with a search for lower electronic states, 14 runs (80 to 84 atoms): 52 to 267 s each on 16 vCPUs (AMD EPYC, Intel Xeon).", "search for the lowest product with the learned potential PET-MAD and D3(BJ), 2 runs (82 to 84 atoms): 161 to 293 s each on 16 vCPUs (AMD EPYC, Intel Xeon).", "r²SCAN+rVV10 relaxation of a molecule in the DFT code, with the learned potential PET-MAD choosing the steps (2 atoms): 16 s on 8 vCPUs (AMD EPYC).", "r²SCAN+rVV10 single point of a molecule in the DFT code, with a search for lower electronic states (2 atoms): 18 s on 8 vCPUs (AMD EPYC).", "relaxations with the learned potential PET-MAD and D3(BJ) (82 atoms): 124 s on 8 vCPUs (AMD EPYC).", "search for the step's paths with the learned potential PET-MAD and D3(BJ), 2 runs (84 atoms): 774 to 2,692 s each on 16 vCPUs (AMD EPYC, Intel Xeon).", "starts for a second search with the learned potential PET-MAD and D3(BJ), 2 runs (84 atoms): 323 to 326 s each on 8 vCPUs (AMD EPYC).", "searches for saddles and their ends with a learned potential, and not DFT, 2 runs (84 atoms): 194 to 242 s each on one shared H100.", "rev-vdW-DF2 single point of a molecule in the DFT code, with a search for lower electronic states (2 atoms): 8 s on 8 vCPUs (AMD EPYC).", "RPBE single point of a molecule in the DFT code, with a search for lower electronic states (2 atoms): 5 s on 8 vCPUs (AMD EPYC).", "HSE06-D3(BJ) single point of a molecule in the DFT code, with a search for lower electronic states (2 atoms): 14 s on 8 vCPUs (AMD EPYC).", "ωB97M-V single point of a molecule in the DFT code, with a search for lower electronic states (2 atoms): 33 s on 8 vCPUs (AMD EPYC).", "rev-vdW-DF2 single point, with a search for lower electronic states, 4 runs (82 to 84 atoms): 54 to 102 s each on 16 vCPUs (AMD EPYC, Intel Xeon).", "RPBE single point, with a search for lower electronic states, 4 runs (82 to 84 atoms): 38 to 59 s each on 16 vCPUs (AMD EPYC, Intel Xeon).", "HSE06-D3(BJ) single point, with a search for lower electronic states, 3 runs (82 to 84 atoms): 15 to 19 s each on one H200.", "ωB97M-V single point, with a search for lower electronic states, 2 runs (82 to 84 atoms): 39 to 45 s each on one H200.", "r²SCAN+rVV10 force constants by finite differences in the DFT code, 6 runs (82 to 84 atoms): 710 to 1,193 s each on 16 vCPUs (AMD EPYC 9755, Intel Xeon 6975P-C).", "r²SCAN+rVV10 force constants by finite differences in the DFT code (2 atoms): 20 s on 8 vCPUs (AMD EPYC).", "r²SCAN+rVV10 search for saddles and their ends in the DFT code, with the learned potential PET-MAD choosing the steps (84 atoms): 1,298 s on 16 vCPUs (AMD EPYC).", "rev-vdW-DF2 single points on 3 structures in the DFT code, with a search for lower electronic states (84 atoms): 366 s on 16 vCPUs (AMD EPYC).", "RPBE single points on 3 structures in the DFT code, with a search for lower electronic states (84 atoms): 316 s on 16 vCPUs (Intel Xeon).", "HSE06-D3(BJ) single points on 3 structures in the DFT code, with a search for lower electronic states (84 atoms): 46 s on one H200.", "search for open lines to the bond with the learned potential PET-MAD and D3(BJ) (84 atoms): 586 s on 16 vCPUs (AMD EPYC).", "search for an intact product with the learned potential PET-MAD and D3(BJ) (84 atoms): 379 s on 16 vCPUs (AMD EPYC).", "HSE06-D3(BJ) single point, with a search for lower electronic states (84 atoms): 368 s on 16 vCPUs (AMD EPYC).", "ωB97M-V single point, with a search for lower electronic states (84 atoms): 1,657 s on 16 vCPUs (Intel Xeon)."]}